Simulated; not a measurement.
{"material": "amorphous SiO₂/largely crystalline HfO₂ with an oxide layer of 75% Ra and 25% Y", "family": "dipole layers between amorphous silica and largely crystalline hafnia", "design": {"dopant": "Ra", "codopant": "Y", "share": 25}, "added_cations_1e14_per_cm2": {"Ra": 5.44, "Y": 1.81}, "method": "Learned potentials made this structure. NEP89 quenched the two films, and PET-MAD relaxed them, and then, with every mass set to 25 u, melted the middle of the stack at 5000 K, held it at 3200 K for 4.5 ps, cooled it to 1400 K in 9 ps and then to 100 K, and relaxed it. r²SCAN at 500 eV (PAW, Γ point, dipole correction) then relaxed it for up to 12 steps, towards 0.12 eV/Å. Atoms tagged 0 stayed where the potentials put them, and those tagged 2 moved as one body. The undoped stacks' and crystalline oxides' values were calculated beforehand in the DFT code, with the same PAW files. A threshold shift is the vacuum step of a blank, which is the same stack with a layer of HfO₂, less this stack's.", "check_against_measurements": "This method missed its check: for six elements, differences between mean shifts were 0.32 V off, where 0.25 was allowed and predicting no change gives 0.44. That supports a large change's direction, and not its size. The other quantities are unchecked. No measured shift was compared for Ra. Measured with Y alone, in other stacks: −0.14 V for 0.1 nm of its oxide, and −0.22 V for 0.7 nm (Zheng et al., IEEE Transactions on Electron Devices, 2022).", "limits": "There is no silicon channel, gate metal or fixed charge, and the layer was put at the interface by hand. The potentials have no explicit long-range electrostatics. PET-MAD's energies favour large dipoles more than r²SCAN's do, so it probably exaggerates differences between layers. The slab's free faces can set its gap. The melt's height is fixed by an assumed volume for each oxide, which the added thickness mostly repeats.", "note": "This is one small glass. Its step scatters from glass to glass by 0.6 to 1.2 V, depending on the layer, so only the mean of many is a prediction. A state's shares are as the DFT code divides it among the atoms, and another division would give other shares.", "zero_of_the_shifts": "The blank only adds HfO₂ to HfO₂, which should shift nothing, yet its vacuum step lies 0.26 ± 0.05 V from that of the stack with no layer, for an unknown cause. So the zero of these shifts is unsure by about that much, and those from the blank were mostly more negative than the measured ones.", "threshold_shift_of_all_cells_V": {"mean": -0.952, "standard_error": 0.089, "cells": 128, "mean_from_the_stack_with_no_layer": -0.687}, "r2SCAN": {"vacuum_step_hafnia_less_silica_eV": -0.523, "slab_gap_eV": 3.83, "highest_filled_state_shares": {"Si": 0.0, "O": 0.94, "Hf": 0.02, "Ra": 0.02, "Y": 0.03}, "lowest_empty_state_shares": {"Si": 0.03, "O": 0.56, "Hf": 0.02, "Ra": 0.37, "Y": 0.02}, "threshold_shift_V": -1.569, "largest_force_left_eV_per_angstrom": 0.363, "dopants": {"Ra": {"effective_coordination_number": 4.85, "oxygen_bond_angstrom": 2.724, "share_of_its_oxygens_on_Si": 0.3, "share_of_its_oxygens_on_Hf": 0.65}, "Y": {"effective_coordination_number": 4.56, "oxygen_bond_angstrom": 2.222, "share_of_its_oxygens_on_Si": 0.11, "share_of_its_oxygens_on_Hf": 0.78}}, "Si_O_Si_bridges": 46, "oxygens_on_one_Si": 4, "O_O_bonds": 0}, "structure_from_the_learned_potentials": {"cell_angstrom": [10.5, 10.5, 30.0], "elements": "Si O Si Si Si O O O O Si O O Si O O O O O Si O O Si O O Si Si O Si O Si O O O O Si O O Si O Si O O O Si Si O Si Si Si O Si O O O Si O O O O O O O O Si O O O O O Si O O O Hf Hf Hf Hf Hf Hf O Hf O Hf O O O O O Hf Hf O O O O Hf O O O Hf O O O O O Hf O O O O Hf Hf Hf Hf O O O O O O O O Hf O Hf O O O Hf O O O O Hf O O O O Hf O Hf O O Hf O Ra O Ra O O Ra Y O Ra O O Ra O O Y O Ra", "tags": "11110110001110111110001100100110001001000111100100111100011001000011011112122121111121212221122221111212121121221211221111211221112211222222122211111111111111111", "positions_angstrom": [[9.482, 8.588, 11.633], [9.091, 10.179, 11.712], [6.688, 7.779, 11.953], [2.346, 7.403, 9.506], [8.864, 7.868, 6.374], [10.187, 2.104, 11.858], [1.754, 6.23, 10.499], [5.533, 2.681, 6.712], [7.373, 4.471, 6.072], [2.384, 2.802, 8.927], [3.051, 8.748, 12.882], [9.311, 4.04, 10.378], [5.166, 5.057, 11.733], [10.433, 10.126, 8.603], [4.411, 10.103, 10.637], [8.744, 1.333, 9.754], [9.433, 8.002, 10.134], [3.312, 1.771, 9.72], [8.05, 7.471, 9.425], [9.747, 3.645, 5.423], [7.304, 3.575, 8.516], [9.928, 2.061, 5.803], [1.617, 6.477, 13.191], [0.414, 8.5, 12.299], [4.35, 5.27, 8.832], [6.373, 3.944, 7.222], [2.397, 8.723, 10.395], [0.784, 9.171, 7.59], [3.167, 4.187, 8.712], [2.04, 5.559, 11.934], [2.236, 0.498, 11.977], [6.188, 0.344, 5.693], [8.029, 0.079, 7.538], [1.421, 7.861, 8.276], [0.152, 3.395, 10.982], [2.064, 2.247, 7.464], [4.922, 0.519, 8.046], [6.024, 2.107, 12.006], [10.311, 8.581, 6.453], [8.949, 4.845, 6.204], [3.718, 6.763, 8.911], [1.054, 4.248, 12.044], [8.288, 7.839, 12.462], [8.51, 4.531, 9.056], [4.648, 0.863, 9.642], [1.906, 10.106, 6.907], [2.13, 1.106, 6.331], [8.922, 1.233, 11.331], [5.07, 1.144, 6.546], [5.334, 5.141, 7.563], [3.043, 9.738, 11.479], [5.901, 8.851, 12.814], [5.773, 1.749, 10.427], [7.855, 5.892, 9.594], [7.746, 10.481, 5.933], [3.649, 1.097, 5.747], [9.071, 6.394, 5.699], [5.222, 4.984, 10.141], [5.82, 3.705, 12.299], [9.815, 1.931, 7.432], [0.899, 1.515, 5.332], [5.271, 1.356, 13.189], [9.45, 4.824, 7.761], [9.256, 0.728, 8.371], [8.181, 7.773, 7.859], [7.981, 8.925, 5.493], [3.572, 5.061, 12.161], [7.657, 1.816, 12.147], [8.751, 1.072, 5.216], [1.581, 8.124, 13.38], [6.829, 8.084, 10.33], [1.028, 2.993, 9.728], [1.892, 6.33, 21.098], [7.095, 9.212, 24.355], [7.248, 6.423, 16.743], [8.845, 6.627, 23.256], [5.343, 1.376, 23.254], [3.696, 4.837, 20.728], [5.343, 6.625, 23.258], [0.37, 4.291, 18.408], [5.355, 7.518, 19.52], [1.121, 8.534, 14.83], [0.081, 0.416, 20.586], [8.861, 4.05, 20.241], [1.842, 0.006, 24.725], [1.858, 1.218, 21.212], [0.098, 5.219, 22.777], [2.022, 3.851, 20.276], [0.094, 9.214, 24.356], [1.843, 6.626, 23.261], [0.09, 10.468, 22.772], [5.327, 0.897, 21.043], [1.44, 1.941, 16.438], [3.592, 10.463, 22.77], [0.094, 3.962, 24.358], [7.095, 2.489, 22.966], [1.841, 2.812, 24.782], [6.821, 8.862, 19.734], [8.746, 7.668, 19.586], [1.436, 9.546, 19.815], [9.152, 9.5, 20.213], [8.845, 8.063, 24.783], [3.878, 8.823, 19.95], [5.343, 0.004, 24.727], [7.21, 0.188, 20.599], [0.095, 7.744, 22.966], [2.111, 7.502, 17.571], [8.732, 6.439, 21.18], [8.842, 0.005, 24.731], [7.014, 9.637, 17.411], [8.845, 1.376, 23.256], [3.594, 9.212, 24.354], [2.061, 7.661, 19.494], [1.844, 8.066, 24.785], [6.919, 0.754, 18.694], [5.486, 7.728, 17.535], [7.096, 10.462, 22.77], [3.593, 7.738, 22.969], [6.939, 7.777, 15.324], [3.725, 6.209, 19.243], [5.653, 10.241, 16.079], [7.136, 4.942, 20.713], [0.093, 2.496, 22.963], [1.771, 2.77, 18.233], [3.109, 3.963, 17.323], [7.095, 7.739, 22.967], [8.841, 5.254, 24.728], [3.453, 0.248, 20.489], [8.771, 1.334, 21.136], [0.185, 1.492, 18.935], [5.344, 2.812, 24.78], [3.59, 5.211, 22.774], [0.22, 4.998, 20.345], [5.419, 6.354, 21.191], [7.091, 5.213, 22.772], [3.593, 2.489, 22.967], [5.342, 5.253, 24.73], [3.592, 3.96, 24.358], [8.845, 2.813, 24.784], [1.841, 1.378, 23.252], [5.437, 3.907, 20.252], [5.344, 8.063, 24.781], [7.094, 3.96, 24.356], [1.844, 5.255, 24.737], [0.631, 5.971, 15.981], [6.008, 6.325, 12.25], [5.147, 2.348, 17.297], [7.145, 6.224, 19.099], [3.725, 6.772, 15.094], [8.726, 2.972, 17.767], [4.903, 8.414, 14.776], [8.417, 8.035, 17.624], [2.707, 2.035, 13.799], [5.911, 4.932, 16.811], [3.253, 1.378, 18.858], [0.632, 10.021, 16.96], [8.486, 0.109, 16.56], [8.772, 5.269, 16.391], [3.969, 5.947, 16.974], [0.08, 6.831, 19.322], [7.643, 10.364, 14.154]]}, "structure_after_r2SCAN": {"cell_angstrom": [10.5, 10.5, 30.0], "elements": "Si O Si Si Si O O O O Si O O Si O O O O O Si O O Si O O Si Si O Si O Si O O O O Si O O Si O Si O O O Si Si O Si Si Si O Si O O O Si O O O O O O O O Si O O O O O Si O O O Hf Hf Hf Hf Hf Hf O Hf O Hf O O O O O Hf Hf O O O O Hf O O O Hf O O O O O Hf O O O O Hf Hf Hf Hf O O O O O O O O Hf O Hf O O O Hf O O O O Hf O O O O Hf O Hf O O Hf O Ra O Ra O O Ra Y O Ra O O Ra O O Y O Ra", "tags": "11110110001110111110001100100110001001000111100100111100011001000011011112122121111121212221122221111212121121221211221111211221112211222222122211111111111111111", "positions_angstrom": [[9.504, 8.548, 11.724], [9.01, 10.115, 11.88], [6.76, 7.735, 11.986], [2.35, 7.42, 9.508], [8.864, 7.868, 6.374], [10.21, 1.994, 11.822], [1.747, 6.259, 10.508], [5.533, 2.681, 6.712], [7.373, 4.471, 6.072], [2.384, 2.802, 8.927], [3.155, 8.457, 12.702], [9.298, 3.959, 10.371], [5.16, 5.043, 11.709], [10.433, 10.126, 8.603], [4.477, 10.07, 10.637], [8.724, 1.225, 9.782], [9.455, 8.072, 10.168], [3.274, 1.724, 9.708], [8.099, 7.491, 9.449], [9.747, 3.645, 5.423], [7.304, 3.575, 8.516], [9.928, 2.061, 5.803], [1.625, 6.362, 13.191], [0.434, 8.475, 12.407], [4.35, 5.27, 8.832], [6.373, 3.944, 7.222], [2.408, 8.794, 10.31], [0.784, 9.171, 7.59], [3.167, 4.187, 8.712], [2.031, 5.488, 11.902], [2.374, 0.359, 12.169], [6.188, 0.344, 5.693], [8.029, 0.079, 7.538], [1.421, 7.861, 8.276], [0.144, 3.313, 10.983], [2.064, 2.247, 7.464], [4.922, 0.519, 8.046], [6.022, 2.143, 11.96], [10.311, 8.581, 6.453], [8.949, 4.845, 6.204], [3.718, 6.763, 8.911], [1.031, 4.201, 12.005], [8.353, 7.654, 12.464], [8.522, 4.519, 9.068], [4.635, 0.849, 9.648], [1.906, 10.106, 6.907], [2.13, 1.106, 6.331], [8.905, 1.146, 11.365], [5.07, 1.144, 6.546], [5.334, 5.141, 7.563], [3.122, 9.654, 11.499], [6.049, 8.749, 12.976], [5.741, 1.789, 10.388], [7.938, 5.905, 9.625], [7.746, 10.481, 5.933], [3.649, 1.097, 5.747], [9.071, 6.394, 5.699], [5.267, 5.031, 10.116], [5.902, 3.739, 12.243], [9.815, 1.931, 7.432], [0.899, 1.515, 5.332], [5.255, 1.397, 13.128], [9.45, 4.824, 7.761], [9.256, 0.728, 8.371], [8.181, 7.773, 7.859], [7.981, 8.925, 5.493], [3.567, 5.003, 12.069], [7.646, 1.819, 12.109], [8.751, 1.072, 5.216], [1.695, 8.01, 13.351], [6.856, 8.062, 10.368], [1.013, 2.984, 9.696], [2.227, 5.368, 21.266], [7.384, 8.19, 24.53], [7.536, 5.464, 16.929], [9.134, 5.606, 23.431], [5.631, 0.355, 23.428], [3.974, 3.931, 20.893], [5.631, 5.604, 23.432], [0.715, 3.485, 18.552], [5.661, 6.576, 19.717], [1.525, 8.357, 14.876], [0.365, -0.492, 20.748], [9.147, 3.078, 20.305], [2.13, -1.015, 24.899], [2.157, 0.267, 21.402], [0.386, 4.198, 22.952], [2.332, 2.915, 20.408], [0.383, 8.193, 24.531], [2.131, 5.605, 23.435], [0.379, 9.447, 22.946], [5.61, -0.086, 21.152], [1.238, 1.29, 16.628], [3.88, 9.442, 22.944], [0.382, 2.941, 24.532], [7.383, 1.468, 23.14], [2.13, 1.791, 24.956], [7.177, 7.632, 20.506], [9.011, 6.745, 19.761], [1.772, 8.624, 20.016], [9.509, 8.613, 20.123], [9.133, 7.042, 24.958], [4.185, 7.865, 20.084], [5.631, -1.017, 24.901], [7.486, -0.878, 20.717], [0.383, 6.723, 23.14], [2.387, 6.604, 17.72], [9.023, 5.439, 21.34], [9.13, -1.016, 24.905], [7.297, 8.618, 17.133], [9.133, 0.355, 23.43], [3.882, 8.191, 24.529], [2.358, 6.731, 19.643], [2.132, 7.045, 24.959], [7.165, -0.617, 18.764], [5.802, 6.83, 17.761], [7.384, 9.441, 22.945], [3.881, 6.717, 23.143], [7.159, 6.93, 15.571], [4.022, 5.255, 19.369], [5.777, 9.322, 16.021], [7.473, 3.98, 20.855], [0.382, 1.475, 23.138], [2.044, 1.932, 18.343], [3.43, 2.968, 17.307], [7.383, 6.718, 23.141], [9.129, 4.233, 24.902], [3.693, -0.715, 20.603], [9.027, 0.294, 21.33], [0.5, 0.639, 19.168], [5.632, 1.791, 24.955], [3.878, 4.19, 22.949], [0.495, 4.068, 20.464], [5.682, 5.334, 21.361], [7.38, 4.192, 22.947], [3.881, 1.468, 23.141], [5.63, 4.232, 24.905], [3.881, 2.939, 24.532], [9.134, 1.792, 24.958], [2.129, 0.357, 23.427], [5.724, 2.954, 20.377], [5.632, 7.042, 24.955], [7.382, 2.939, 24.53], [2.132, 4.234, 24.911], [0.842, 5.583, 15.894], [5.928, 6.341, 12.308], [5.607, 1.573, 18.073], [7.45, 5.244, 19.22], [3.947, 5.908, 15.192], [9.259, 2.048, 17.614], [5.218, 7.529, 14.772], [8.707, 7.128, 17.789], [2.798, 1.65, 14.277], [6.172, 4.042, 16.926], [3.461, 0.429, 18.983], [0.716, 9.189, 17.205], [8.656, -0.728, 16.373], [9.075, 4.426, 16.386], [4.219, 5.045, 17.081], [0.378, 5.949, 19.561], [7.338, 10.601, 14.244]]}, "run_times": ["melt and quench of 2 cells with the learned potential PET-MAD, 64 runs (161 atoms): 4,298 to 8,013 s each on 4 vCPUs (AMD EPYC).", "r²SCAN relaxation, 128 runs (161 atoms): 317 to 2,439 s each on 16 vCPUs (AMD EPYC, Intel Xeon).", "HSE06 single point, 4 runs (161 atoms): 705 to 939 s each on 16 vCPUs (AMD EPYC, Intel Xeon)."]}